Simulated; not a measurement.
{"formula": "In2Te2S", "space_group": "Imm2", "property": "relaxed structure and formation energy", "method": {"name": "r²SCAN+rVV10", "program": "dft", "known_error": "On compounds with a large volume per atom in our tests, it missed measured formation enthalpies by 0.06 eV per atom and volumes by 1.7% on average. Its competing phases and elements may have used one too. Put on one zero, their energies agreed within 0.13 meV per atom in nine of ten, but about one magnetic run in fifty ended in another state."}, "notes": ["A learned potential took the relaxation's first steps, and DFT finished it. No distortion of lower symmetry was looked for, except any that an order of spins or orbitals brings, so the crystal may be unstable against one.", "The values with spin–orbit coupling rest on a further run, with no atom moved. All the others leave it out.", "The hull is built from a list of measured and predicted phases of these elements, in the same method. Most of those were relaxed by a learned potential and then loosely by DFT, which in a few left the potential's cell as it was.", "The formation energy is relative to fcc In, trigonal Te and orthorhombic S₈.", "The gap in r²SCAN+rVV10 is typically 20 to 30% too narrow, by our tests.", "With spin–orbit coupling a gap in r²SCAN+rVV10 is usually too narrow, so it needn't be nearer the real one than the gap without."], "structure": {"cell": {"a": 4.362, "b": 12.73, "c": 5.889}, "sites": [["In", "4d", 0, 0.1507, 0], ["Te", "4d", 0, 0.3532, 0.1906], ["S", "2a", 0, 0, 0.2505]], "relaxed_in": "r²SCAN+rVV10", "before_relaxation": {"source": "a calculated one, made by putting other elements into a structure from the Materials Project or the Crystallography Open Database and relaxing it with the learned potential PET-OMat", "space_group": "Imm2", "cell": {"a": 4.431, "b": 12.813, "c": 6.22}, "sites": [["In", "4d", 0, 0.1524, 0], ["Te", "4d", 0, 0.3516, 0.2028], ["S", "2a", 0, 0, 0.2352]]}}, "values": {"formation_energy_eV_per_atom": -0.492, "energy_above_hull_meV_per_atom": 45, "cohesive_energy_eV_per_atom": 3.17, "band_gap_eV": 1.46, "gap_is_direct": true, "least_direct_gap_eV": 1.46, "density_g_per_cm3": 5.25, "volume_Å3_per_atom": 32.7, "magnetic_order": "none", "formation_energy_with_spin_orbit_eV_per_atom": -0.489, "band_gap_with_spin_orbit_eV": 1.28, "least_direct_gap_with_spin_orbit_eV": 1.28, "dimensions_of_bonding": 3, "is_polar": true, "nearest_neighbours_Å": {"In–S": 2.42, "In–Te": 2.81}, "neighbours": {"In": "1 S at 2.42 Å and 3 Te (1 at 2.81 and 2 at 2.84 Å) [InSTe₃ tetrahedron, angles 100 to 119°]", "Te": "3 In (1 at 2.81 and 2 at 2.84 Å)", "S": "2 In at 2.42 Å (105° apart)"}, "shortest_distances_of_other_pairs_Å": {"In–In": 3.84}, "lowest_mixture_of_other_formulas": [{"formula": "In2Te3", "space_group": "Cc", "share_of_atoms": 0.667, "formation_energy_eV_per_atom": -0.42, "structure_is_from": "our own calculations"}, {"formula": "In2S3", "space_group": "I4_1/amd", "share_of_atoms": 0.333, "formation_energy_eV_per_atom": -0.772, "structure_is_from": "the Materials Project"}], "energy_above_that_mixture_meV_per_atom": 45}, "notes_on_the_results": {"notes": ["Through its 3 Te and 1 S, In shares corners with 7 In (In–S/Te–In 100 to 105°).", "Another structure of this formula, one from Alexandria in space group C2/m, lies 20 meV per atom above the crystal.", "No moments survive from a start with parallel spins.", "The band gap is direct, at Γ."]}, "run_times": {"relaxation_and_ground_state": ["r²SCAN+rVV10 single point, 3 runs (5 atoms): from 7 s (48 k-points) to 11 s (240 k-points) on 4 vCPUs (AMD EPYC), summing to 29 s.", "r²SCAN+rVV10 relaxation (5 atoms, 72 k-points, 7 steps): 14 s on 4 vCPUs (AMD EPYC).", "r²SCAN+rVV10 single point with band energies, 2 runs (5 atoms, 64 k-points): 7 s (bands at 22 k-points) and 11 s (bands at 78 k-points) on 4 vCPUs (AMD EPYC).", "r²SCAN+rVV10+SOC single point with band energies (5 atoms, 48 k-points, bands at 9 k-points): 15 s on 4 vCPUs (AMD EPYC).", "r²SCAN+rVV10+SOC single point with band energies (5 atoms, 48 k-points, with a search for the band edges over many further k-points): 9 s on 16 vCPUs (AMD EPYC).", "Together these used 7.5 vCPU-minutes."]}}